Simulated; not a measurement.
{"formula": "KI", "space_group": "Fm-3m", "property": "the electronic and static permittivities, Born charges and optical vibrations at Γ", "method": {"name": "the dielectric response, starting from the crystal as relaxed in r²SCAN0", "program": "our DFT code", "run_in": "r²SCAN0", "as_run": ["Our DFT code calculated the response to a field and the vibrations at Γ by perturbation theory in r²SCAN0, for the relaxed crystal."], "by_quantity": ["birefringence: r²SCAN0, of the electrons alone, at long wavelengths; in size", "refractive index: r²SCAN0, of the electrons alone, at long wavelengths"], "in_general": "Perturbation theory gives the electronic permittivity and, except in most magnets, the Born charges. Where it can't take the ground state's functional, another stands in. Harmonic vibrations give the ions' part. Against measurements, r²SCAN's electronic permittivity was typically 5% off (HSE06's 2%), at worst 31% high or 66% low, and the top frequency 3%. Across 120 crystals, r²SCAN's static permittivity was typically 4% off below 20, and 21% above. Our DFT code gives the electrons' response and force constants. A repeat uses VASP. Our own scripts take slopes where runs give only forces or Berry phases, impose symmetry and sum rules, find the modes, and apply Gonze and Lee's formulas."}, "notes": ["Our DFT code calculated the response to a field and the vibrations at Γ by perturbation theory in r²SCAN0, for the relaxed crystal."], "values": {"electronic_permittivity": 2.64, "static_permittivity": 5.0, "refractive_index": 1.625, "birefringence": 0, "lowest_optical_vibration_at_Γ_in_cm⁻¹": 100, "highest_vibration_at_Γ_without_the_longitudinal_shift_in_cm⁻¹": 100, "highest_vibration_at_Γ_with_the_longitudinal_shift_in_cm⁻¹": 137}, "structure": {"cell": {"a": 7.09}, "sites": [["K", "4a", 0, 0, 0], ["I", "4b", 0.5, 0.5, 0.5]], "relaxed_in": "r²SCAN0", "starting_structure": "a measured one from the Crystallography Open Database"}, "notes_on_the_results": {"notes": ["Electronic permittivity ε∞, with the ions held: 2.64. Well below the gap and above the vibrations, the mean gives a refractive index of 1.625.", "Born charges in e, as means over directions: K +1.12, I −1.12.", "Static permittivity, with the ions free and the cell held: 4.95. The ions' part comes from the vibration at 100 cm⁻¹, whose kinetic energy is 76% K and 24% I.", "Optical vibrations at Γ, without the longitudinal shift, in cm⁻¹: 100* (×3). Those marked * are infrared-active. With the field that a long polar wave brings, the highest frequency in any direction is 137 cm⁻¹."]}, "run_times": {"this_calculation": ["Our DFT code, r²SCAN0 DFPT Γ-point phonons with their ground state (2 atoms, 5×5×5 k-mesh): 31 s on 16 vCPUs (Intel Xeon).", "Our DFT code, r²SCAN0 single point (2 atoms, 3×3×3 k-mesh): 3 s on 16 vCPUs (Intel Xeon).", "Our DFT code, r²SCAN0 DFPT permittivity and Born charges with their ground state, 2 runs (2 atoms): 10 s (3×3×3 k-mesh) and 19 s (5×5×5 k-mesh) on 16 vCPUs (Intel Xeon).", "Together these used 17 vCPU-minutes."]}}